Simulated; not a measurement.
{"formula": "Ba2Ca2Zn", "space_group": "I4/mmm", "property": "electric field gradients and quadrupole couplings", "method": {"name": "r²SCAN", "program": "dft", "known_error": "These runs use the DFT code's usual PAW data, as the ground state did."}, "notes": ["The gradients are for atoms at rest. Vzz is the tensor's principal value of largest size. A coupling is the size of eQVzz/h, for the isotope's tabulated quadrupole moment Q (Stone, IAEA, INDC(NDS)-0833, 2021).", "The gradients are those of the magnetic state, whose order, uneven filling of the orbitals or slight distortion can give a site a gradient or an asymmetry that the structure's symmetry forbids. Where it makes a site's atoms differ, the largest is given. An NQR line leaves out the hyperfine field of that order, which would split it."], "caution": "Some of these results are doubtful; see the notes after them.", "values": {"sites": {"Ba": {"Vzz_1e21_V_per_m2": 0.16, "asymmetry": 0.0, "isotope": "137Ba", "quadrupole_coupling_size_MHz": 0.91, "highest_NQR_line_MHz": 0.455}, "Ca": {"Vzz_1e21_V_per_m2": -0.2, "asymmetry": 0.0, "isotope": "43Ca", "quadrupole_coupling_size_MHz": 0.202, "highest_NQR_line_MHz": 0.043}, "Zn": {"Vzz_1e21_V_per_m2": 0.92, "asymmetry": 0.0, "Vzz_axis": "along c", "isotope": "67Zn", "quadrupole_coupling_size_MHz": 2.73, "highest_NQR_line_MHz": 0.818}}}, "structure": {"cell": {"a": 4.102, "c": 26.037}, "sites": [["Ba", "4e", 0, 0, 0.4263], ["Ca", "4e", 0, 0, 0.1991], ["Zn", "2a", 0, 0, 0]], "relaxed_in": "r²SCAN", "starting_structure": "a calculated one from the Alexandria database"}, "ground_state": {"method": "r²SCAN", "program": "dft", "energy_above_hull_meV_per_atom": null, "magnetic_order": "ferromagnetic", "kind_of_order_is_decided_in_this_method": false}, "notes_on_the_results": {"notes": ["At Ba and Ca, a coarser mesh of k-points may change the gradient by up to a quarter, or by 0.04 × 10²¹ V/m² where it is small.", "The remaining notes are on the crystal's structure and ground state.", "The magnetic order is undecided, since no order with opposed spins was tried. DFT often gives a metal weak moments that the real one lacks, so this one's may not be real.", "We don't give the energy above the hull, which is in doubt."]}, "run_times": {"this_property": ["r²SCAN single point with electric field gradients (5 atoms, 2,048 k-points, spin-polarised): 4.0 min on 4 vCPUs (Intel Xeon).", "r²SCAN single point with electric field gradients on a coarser k-mesh as a check (5 atoms, 1,024 k-points, spin-polarised): 74 s on 4 vCPUs (Intel Xeon).", "Together these used 21 vCPU-minutes."]}}